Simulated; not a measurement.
{"formula": "CuCoF4", "space_group": "I4/mcm", "property": "relaxed structure and formation energy", "method": {"name": "r²SCAN+U (U = 2.3 eV on Co)", "program": "dft", "known_error": "On oxides and halides with a U in our tests, it missed measured formation enthalpies by 0.03 eV per atom and volumes by 1% on average. Its competing phases and elements may have used any of our builds. Put on one zero, their energies agreed within 0.13 meV per atom in nine of ten, but about one magnetic run in fifty ended in another state."}, "notes": ["A learned potential took the relaxation's first steps, and DFT finished it. No distortion of lower symmetry was looked for, except any that an order of spins or orbitals brings, so the crystal may be unstable against one.", "The hull is built from a list of measured and predicted phases of these elements, in the same method. Most of those were relaxed by a learned potential and then loosely by DFT, which in a few left the potential's cell as it was.", "The energies of the metals with a U, and of O₂, F₂ and Cl₂, each have a shift that is fitted to measured formation enthalpies.", "In our tests on fluorides of Cr and Co, the method favoured the metal's higher valence by about 0.2 eV per metal atom, which bears on the energy above the hull.", "The formation energy is relative to fcc Cu, Co's fitted energy and F₂'s fitted energy.", "r²SCAN+U can choose the wrong magnetic order, or give one to a crystal that really has none."], "caution": "Some of these results are doubtful; see the notes after them.", "values": {"formation_energy_eV_per_atom": -2.06, "energy_above_hull_meV_per_atom": 45, "band_gap_eV": 1.81, "gap_is_direct": false, "least_direct_gap_eV": 1.85, "density_g_per_cm3": 5.21, "volume_Å3_per_atom": 10.55, "magnetic_order": "ferrimagnetic", "kind_of_order_is_decided_in_this_method": true, "net_moment_μB_per_formula_unit": 2.0, "dimensions_of_bonding": 3, "is_polar": false, "nearest_neighbours_Å": {"Cu–F": 1.91, "Co–F": 2.17}, "neighbours": {"Cu": "8 F (4 at 1.91 and 4 at 2.54 Å) [CuF₄ square, angles 87 to 93°]", "Co": "8 F at 2.17 Å", "F": "2 Cu at 1.91 and 2.54 Å and 2 Co at 2.17 Å"}, "shortest_distances_of_other_pairs_Å": {"Cu–Co": 3.54, "Cu–Cu": 3.56, "Co–Co": 3.56}, "lowest_mixture_of_other_formulas": [{"formula": "CoF2", "space_group": "P4_2/mnm", "share_of_atoms": 0.5, "formation_energy_eV_per_atom": -2.363, "structure_is_from": "the Materials Project"}, {"formula": "CuF2", "space_group": "P2_1/c", "share_of_atoms": 0.5, "formation_energy_eV_per_atom": -1.847, "structure_is_from": "the Materials Project"}], "energy_above_that_mixture_meV_per_atom": 45}, "structure": {"cell": {"a": 5.041, "c": 9.966}, "sites": [["Cu", "4d", 0, 0.5, 0], ["Co", "4a", 0, 0, 0.25], ["F", "16l", 0.1948, 0.6948, 0.1316]], "relaxed_in": "r²SCAN+U (U = 2.3 eV on Co)", "before_relaxation": {"source": "a calculated one from the Alexandria database", "space_group": "I4/mcm", "cell": {"a": 5.121, "c": 10.081}, "sites": [["Cu", "4d", 0, 0.5, 0], ["Co", "4a", 0, 0, 0.25], ["F", "16l", 0.1951, 0.6951, 0.1319]]}}, "notes_on_the_results": {"notes": ["In a separate calculation of its elastic constants at 0 K, a strain lowered the structure's energy, so it came out mechanically unstable. These values are for it undistorted.", "Through its 8 F, Cu shares edges with 4 Cu and 8 Co. Through its 8 F, Co shares edges with 8 Cu and 4 Co.", "Another structure of this formula, one from OQMD in space group Cmmm, lies 26 meV per atom below the crystal. That structure has a formation energy of −2.086 eV per atom and 11.4 Å³ per atom, and is listed with 6 atoms in its primitive cell. On its own mesh of k-points, that structure's gap is 0.5 eV in r²SCAN+U (a full calculation may find another magnetic order, and a gap that differs by about 1 eV).", "Occupations of the d shells' natural orbitals, out of 1 for each spin, with U = 2.3 eV on Co: Co, majority 1.00 × 5 and minority 1.00 × 2, 0.06 × 3.", "The electrons with a U may settle in several states, and this is the lowest that a search found in this cell.", "The band gap is indirect, from the zone-boundary point k = (0, 0, 1) to Γ. Both edges of the gap belong to the majority spin. The least direct gap within one spin lies at Γ. Here k is in the reciprocal axes of the conventional cell.", "The crystal has moments on Cu, which has no U, and in our tests on such compounds the gap in r²SCAN+U was typically a third of HSE06's."]}, "run_times": {"relaxation_and_ground_state": ["The learned potential PET-OMat, first guess at the structure, which DFT may not use (12 atoms): 8 s on 4 vCPUs (AMD EPYC).", "r²SCAN+U single point, 3 runs (12 atoms, 75 k-points): from 7 s (light settings) to 16 s (spin-polarised) on 4 vCPUs (AMD EPYC), summing to 38 s.", "r²SCAN+U search for the lowest filling of the orbitals, 2 runs (12 atoms, 16 k-points, spin-polarised, light settings): 8 to 33 s each on 4 vCPUs (AMD EPYC).", "r²SCAN+U single point, 12 runs (spin-polarised): from 8 s (12 atoms, 75 k-points) to 26 s (24 atoms, 64 k-points, light settings) on 4 vCPUs (AMD EPYC), summing to 2.8 min.", "r²SCAN+U single point, 3 runs (24 atoms, 64 k-points, spin-polarised, light settings): 14 to 15 s each on 16 vCPUs (AMD EPYC), summing to 44 s.", "r²SCAN+U relaxation (12 atoms, 75 k-points, spin-polarised, 6 steps): 20 s on 4 vCPUs (AMD EPYC).", "r²SCAN+U relaxation (12 atoms, 288 k-points, spin-polarised, 4 steps): 9 s on 16 vCPUs (AMD EPYC).", "r²SCAN+U single point with band energies (12 atoms, 288 k-points, bands at 62 k-points, spin-polarised): 11 s on 16 vCPUs (AMD EPYC).", "r²SCAN+U single point with band energies (12 atoms, 288 k-points, bands at 6 k-points, spin-polarised): 15 s on 4 vCPUs (AMD EPYC).", "Together these used 36 vCPU-minutes."]}}